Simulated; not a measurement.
{"formula": "Si(CN2)2", "space_group": "Pn-3m", "property": "surface energy and band edges", "of": {"face": "(1 1 1)", "termination": "N, with Si at 0.24 Å beneath it as cut"}, "method": {"name": "r²SCAN on a slab", "program": "dft"}, "notes": ["The cut breaks 2.6 Si–N (1.68 Å) bonds per nm², for the two new faces together.", "The slab is bare and stoichiometric. A learned potential (PET-OMat) chose its cut and starting positions, from which r²SCAN relaxed it.", "The remaining notes are on the crystal's structure and ground state.", "The gap in r²SCAN is typically 20 to 30% too narrow, by our tests."], "caution": "Some of these results are doubtful; see the notes after them.", "values": {"surface_energy_J_per_m2": null, "ionisation_energy_eV": null, "electron_affinity_eV": null}, "structure": {"origin_choice": 2, "cell": {"a": 6.641}, "sites": [["Si", "2a", 0.25, 0.25, 0.25], ["C", "4b", 0, 0, 0], ["N", "8e", 0.1043, 0.1043, 0.1043]], "relaxed_in": "r²SCAN", "starting_structure": "a calculated one from the Materials Project", "slab": {"atoms": 42, "thickness_A": 11.5, "surface_cell": {"a": 9.39, "b": 9.39, "gamma": 60.0}}}, "ground_state": {"method": "r²SCAN", "program": "dft", "energy_above_hull_meV_per_atom": 222, "magnetic_order": "none"}, "notes_on_the_results": {"notes": ["More than 3.5 Å below the face, neighbouring atoms move 0.8 Å against each other as the slab relaxes, so it may no longer be a piece of this crystal. So its figures are unreliable, and none is given as a value."], "on_the_method": {"known_error": "None applies, since it gives no value."}}, "run_times": {"this_property": ["The learned potential PET-OMat, first guess at the structure, which DFT may not use (14 atoms): 10 s on 4 vCPUs (Intel Xeon).", "The learned potential PET-OMat, screening and relaxations of candidate slabs, 4 runs (at most 128 atoms): from 7.0 min (1 face) to 17 min (7 faces) on 16 vCPUs, summing to 41 min.", "r²SCAN relaxation in a fixed cell, 4 runs (cell with vacuum): from 2.9 min (42 atoms, 4 k-points, 18 steps) to 26 min (84 atoms, 16 k-points, 18 steps) on 16 vCPUs (AMD EPYC), summing to 41 min.", "r²SCAN single point, 8 runs: from 4 s (14 atoms, 4×4×4 k-mesh) to 51 s (14 atoms, 792 k-points) on 4 vCPUs (AMD EPYC), summing to 2.8 min.", "r²SCAN single point, 10 runs: from 16 s (28 atoms, 360 k-points) to 14 min (84 atoms, 36 k-points, cell with vacuum) on 16 vCPUs (AMD EPYC), summing to 34 min.", "r²SCAN single point with band energies (84 atoms, 36 k-points, bands at 8 k-points, cell with vacuum): 5.8 min on 16 vCPUs (AMD EPYC).", "r²SCAN single point with band energies, 2 runs (14 atoms, bands at 1 k-point): 4 s (3×3×3 k-mesh) and 4 s (32 k-points) on 4 vCPUs (AMD EPYC).", "HSE06 single point with band energies (14 atoms, 3×3×3 k-mesh, bands at 4 k-points): 28 s on 16 vCPUs (AMD EPYC).", "HSE06 single point (56 atoms, 9 k-points, cell with vacuum): 35 min on 16 vCPUs (AMD EPYC).", "Together these used 42 vCPU-hours.", "These runs were for 5 cuts of its faces together."]}}